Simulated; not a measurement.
{"formula": "AuGaCr4S8", "space_group": "F-43m", "property": "band gap", "method": {"name": "HSE06, without phonons or spin–orbit coupling, but for the values that name the coupling", "program": "dft", "known_error": "In our tests on 44 magnetic insulators of 3d metals, HSE06 missed the measured gap, mostly an edge of absorption, by 0.7 eV on average, and was usually too wide."}, "notes": ["Whether the gap is direct is judged in the zone of the magnetic cell, which is twice as large as the crystal's primitive cell and folds its bands.", "HSE06 can open a false gap in a magnetic chalcogenide, pnictide or intermetallic compound of V, Cr, Fe, Co or Ni that is really a metal, or make a real gap far too wide: in one of our tests three times the measured one.", "That is with the moments along c, and is only an estimate, since a magnet's band edges may be other states in the two methods.", "The remaining notes are on the crystal's structure and ground state.", "r²SCAN can choose the wrong magnetic order, or give one to a crystal that really has none."], "caution": "The crystal's structure or ground state is in some doubt; see the notes after the results.", "structure": {"cell": {"a": 10.072}, "sites": [["Au", "4a", 0, 0, 0], ["Ga", "4c", 0.25, 0.25, 0.25], ["Cr", "16e", 0.6279, 0.6279, 0.6279], ["S", "16e", 0.3829, 0.3829, 0.3829], ["S", "16e", 0.8615, 0.8615, 0.8615]], "relaxed_in": "r²SCAN", "starting_structure": "a guess, made by putting other elements into another crystal's structure, and relaxing or resizing it with learned potentials"}, "values": {"band_gap_eV": 1.55, "gap_type": "direct", "least_direct_gap_eV": 1.55, "band_gap_with_spin_orbit_eV": 1.52}, "ground_state": {"method": "r²SCAN", "program": "dft", "energy_above_hull_meV_per_atom": 7, "band_gap_eV": 1.01, "band_gap_with_spin_orbit_eV": 0.98, "magnetic_order": "antiferromagnetic"}, "notes_on_the_results": {"notes": ["The gap with spin–orbit coupling is HSE06's, less the 0.03 eV that the coupling takes from the gap in r²SCAN on this structure.", "The remaining notes are on the crystal's structure and ground state.", "In its magnetic order, a distortion strains the crystal by up to 0.3%, which is averaged out in the structure that is given."]}, "run_times": {"this_property": ["HSE06 single point with band energies (28 atoms, 18 k-points, bands at 5 k-points, spin-polarised): 2.5 min on 16 vCPUs (AMD EPYC)."]}}